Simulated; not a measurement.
{"material": "AlN with In on 33.3% of the cation sites, as a (0001) film at 0% biaxial strain", "series": ["AlN with 16 X on cation sites, in a cell of 48 formula units, as a film at 0% strain: the element X changes", "AlN with n In on cation sites, in a cell of 48 formula units, as a film at 0% strain: the number n changes", "AlN with 16 In on cation sites, in a cell of 48 formula units, as a film: the strain changes"], "method": "Plane-wave PAW DFT in our DFT code, with static nuclei, in a neutral periodic cell of 48 formula units, Al32In16N48. Structures were searched with the learned potential PET-MAD, which also proposed the steps, and relaxed on r²SCAN+rVV10's forces at the k-point (¼, ¼, ¼). Values in r²SCAN, PBEsol and LDA are each relaxed again in that functional, on its own lattice, and HSE06's are single points on the r²SCAN+rVV10 structures. Energies, gaps and charges are taken on four k-points that include Γ, after a search for lower electronic states, which also tries spin in the main method, and in the others if the gap is narrow. A gap is between the last filled and the first empty level there, a defect's included. The smooth cutoff is centred at 570 eV, or 510 eV in HSE06. The film is a bulk cell with no surfaces, whose plane is held at this strain from the same composition's stress-free wurtzite phase (positive is tensile). Its height is free. The cations are in one fixed quasi-random arrangement. Coordinations are Hoppe's effective ones, with their weighted bond lengths. The layered structure is the wurtzite's own cell, relaxed with each column's mean buckling held at zero, so it needn't be a minimum. Two cells' levels are lined up by the mean electrostatic potential at their N atoms. There is no vibrational, surface or interface energy.", "known_errors": ["The checks against measurements give mean differences, for r²SCAN+rVV10 unless another method is named. Our marks were set beforehand. A value's is in brackets, and changes between compositions or stresses have to be within 50% of their size, with 80% going the right way.", "The lattice constant a, against AlScN and GaScN films: 0.8% off on 13 values (mark 1%); the changes are 31% off; 9 of 9 go the right way. This met our marks.", "The ratio c/a, against AlScN, AlBN, GaScN and ZnMgO films: 0.9% off on 20 values (mark 1.5%); the changes are 33% off; 12 of 12 go the right way. This met our marks.", "The HSE06 gap, against AlScN, AlBN, AlYN and ZnMgO films: 12% off on 13 values (mark 10%); the changes are 39% off; 7 of 8 go the right way. This missed our marks.", "The dopant's share past which rock salt is lower than wurtzite, against where it first appears in films: 33% off on 4 values (mark 25%). This missed our marks. It's 49% against 35 to 40% in AlScN, 37% against 58% in ZnMgO, and 19% against 30% in AlCrN.", "Other dopants weren't checked, nor the effects of vacancies or strain.", "VASP's r²SCAN+rVV10 differs by 1% on 7 energies (of 339 meV per formula unit on average).", "In undoped crystals, on 33 energies (of 350 meV per formula unit on average), the differences from the RPA are 3% for r²SCAN+rVV10, 5% for r²SCAN, 9% for PBEsol, 6% for LDA and 4% for HSE06.", "A doped cell's stress-free phases are searched twice, the second time harder. So a lower form may remain.", "Another quasi-random arrangement of the dopants changed 36 energies between phases by 5% on average, and 27 meV per formula unit at most."], "energy_over_the_wurtzite_phase_meV_per_formula_unit": {"layered hexagonal (held flat)": {"r²SCAN+rVV10": 522.9, "r²SCAN": 519.7, "PBEsol": 494.1, "LDA": 513.2, "HSE06": 517.5, "methods_agree_on_the_sign": "yes"}}, "lowest_of_these": {"r²SCAN+rVV10": "wurtzite", "r²SCAN": "wurtzite", "PBEsol": "wurtzite", "LDA": "wurtzite", "HSE06": "wurtzite"}, "changes": {"from": "AlN with In on 33.3% of the cation sites, stress-free", "the layered hexagonal (held flat) phase's energy over the wurtzite phase's, in meV per formula unit": {"r²SCAN+rVV10": 176.2, "r²SCAN": 164.0, "PBEsol": 176.6, "LDA": 188.3, "HSE06": 166.9, "methods_agree_on_the_sign": "yes"}, "the wurtzite phase's gap, in eV": {"r²SCAN+rVV10": 0.0, "r²SCAN": 0.0, "PBEsol": 0.0, "LDA": 0.0, "HSE06": 0.0, "methods_agree_on_the_sign": "too close to tell"}, "the wurtzite phase's last filled and first empty levels, in eV": {"HSE06": [0.0, 0.0]}}, "phases": {"wurtzite": {"search": "PET-MAD relaxed 17 starts, of which 17 kept this phase, and r²SCAN+rVV10 refined 1.", "r²SCAN+rVV10": {"a_A": 3.242, "c_A": 5.225, "c_over_a": 1.612, "mean_u": 0.3797, "least_and_most_buckling_of_a_column_A": [0.45, 0.75], "volume_per_cation_site_A3": 23.78, "by_element": {"Al": {"coordination": 4.0, "bond_A": 1.909, "bader_charge_e": 2.49}, "In": {"coordination": 4.0, "bond_A": 2.128, "bader_charge_e": 1.55}, "N": {"coordination": 3.7, "bond_A": 1.951, "bader_charge_e": -2.18}}, "mean_stress_in_the_plane_GPa": 0.0}, "r²SCAN": {"a_A": 3.247, "c_A": 5.234}, "PBEsol": {"a_A": 3.246, "c_A": 5.237}, "LDA": {"a_A": 3.219, "c_A": 5.196}, "gap_eV": {"r²SCAN+rVV10": 2.45, "r²SCAN": 2.46, "PBEsol": 1.98, "LDA": 2.15, "HSE06": 3.23}}, "layered hexagonal (held flat)": {"r²SCAN+rVV10": {"a_A": 3.242, "c_A": 4.928, "c_over_a": 1.52, "mean_u": 0.5, "least_and_most_buckling_of_a_column_A": [0.0, 0.0], "volume_per_cation_site_A3": 22.42, "by_element": {"Al": {"coordination": 3.4, "bond_A": 1.826, "bader_charge_e": 2.51}, "In": {"coordination": 3.5, "bond_A": 2.05, "bader_charge_e": 1.61}, "N": {"coordination": 3.1, "bond_A": 1.866, "bader_charge_e": -2.21}}, "mean_stress_in_the_plane_GPa": -24.0}, "r²SCAN": {"a_A": 3.247, "c_A": 4.98}, "PBEsol": {"a_A": 3.246, "c_A": 4.92}, "LDA": {"a_A": 3.219, "c_A": 4.866}, "gap_eV": {"r²SCAN+rVV10": 2.27, "r²SCAN": 2.27, "PBEsol": 1.77, "LDA": 1.97, "HSE06": 3.01}, "last_filled_and_first_empty_levels'_shifts_from_the_wurtzite_phase_eV": {"HSE06": [0.55, 0.33]}}}, "r²SCAN+rVV10_structure_of_the_wurtzite_phase": {"cell_A": [[9.725, 0.0, 0.0], [0.0, 11.23, 0.0], [0.0, 0.0, 10.451]], "fractional_positions": {"Al": "0.9978 0.0098 0.9972; 0.1628 0.2460 0.9996; 0.9968 0.1603 0.2470; 0.9932 0.0079 0.5003; 0.1549 0.2513 0.5008; 0.9943 0.1679 0.7487; 0.1583 0.4126 0.7510; 0.9949 0.6736 0.2613; 0.1581 0.9256 0.2531; 0.9909 0.4976 0.5100; 0.9925 0.6670 0.7434; 0.1568 0.9208 0.7504; 0.3314 0.1673 0.2570; 0.5061 0.4106 0.2517; 0.5096 0.2497 0.4902; 0.3361 0.4949 0.0020; 0.5041 0.7454 0.9953; 0.5067 0.9205 0.2568; 0.5135 0.7523 0.5059; 0.5075 0.9130 0.7444; 0.8324 0.2468 0.9921; 0.6711 0.1620 0.2579; 0.6742 0.9991 0.4999; 0.8335 0.2479 0.5037; 0.6740 0.1625 0.7398; 0.8324 0.4137 0.7457; 0.6630 0.4995 0.9946; 0.8381 0.9221 0.2585; 0.6741 0.5009 0.5057; 0.8314 0.7517 0.5049; 0.6738 0.6688 0.7462; 0.8379 0.9200 0.7415", "In": "0.1628 0.4106 0.2496; 0.9957 0.4929 0.9921; 0.1591 0.7539 0.0028; 0.1598 0.7553 0.4981; 0.3354 0.9947 0.0061; 0.5052 0.2525 0.0084; 0.3371 0.0020 0.4942; 0.3304 0.1653 0.7435; 0.5068 0.4138 0.7475; 0.3384 0.6712 0.2435; 0.3354 0.4944 0.4968; 0.3334 0.6715 0.7535; 0.6697 0.9992 0.0009; 0.8306 0.4105 0.2545; 0.8306 0.7550 0.9982; 0.6674 0.6682 0.2536", "N": "0.9965 0.0016 0.1849; 0.1633 0.2299 0.1837; 0.9940 0.1687 0.4347; 0.1441 0.4117 0.4516; 0.9990 0.0067 0.6840; 0.1461 0.2546 0.6831; 0.9986 0.1719 0.9353; 0.1811 0.4051 0.9371; 0.9962 0.5201 0.1933; 0.1500 0.7625 0.2096; 0.9802 0.6564 0.4430; 0.1460 0.9331 0.4308; 0.9966 0.4995 0.6949; 0.1469 0.7598 0.7016; 0.9958 0.6635 0.9190; 0.1494 0.9300 0.9307; 0.3354 0.0001 0.2160; 0.5035 0.2433 0.2139; 0.3300 0.1893 0.4395; 0.5238 0.4121 0.4349; 0.3330 0.9786 0.6986; 0.5178 0.2382 0.6710; 0.3226 0.1725 0.9457; 0.4995 0.4295 0.9472; 0.3489 0.4874 0.1855; 0.5066 0.7729 0.1734; 0.3528 0.6781 0.4487; 0.5218 0.9096 0.4376; 0.3160 0.4907 0.6974; 0.5189 0.7544 0.6856; 0.3431 0.6585 0.9602; 0.5031 0.8990 0.9241; 0.6705 0.0007 0.2076; 0.8321 0.2320 0.1791; 0.6736 0.1631 0.4408; 0.8317 0.4122 0.4595; 0.6704 0.9987 0.6853; 0.8341 0.2487 0.6870; 0.6780 0.1717 0.9210; 0.8130 0.4056 0.9304; 0.6539 0.4927 0.1761; 0.8467 0.7640 0.2026; 0.6707 0.6647 0.4574; 0.8366 0.9171 0.4442; 0.6843 0.5091 0.6855; 0.8339 0.7547 0.6887; 0.6559 0.6582 0.9306; 0.8508 0.9286 0.9218"}}, "run_times": ["one phase's search with PET-MAD, and its r²SCAN+rVV10 relaxations in our DFT code (96 atoms): 189 s on 4 vCPUs (AMD EPYC).", "one phase's search with PET-MAD, and its r²SCAN+rVV10 relaxations in our DFT code (96 atoms): 113 s on 8 vCPUs (AMD EPYC).", "one phase's r²SCAN+rVV10 relaxations in our DFT code as a clamped film, with starts and steps from PET-MAD (96 atoms): 107 s on 8 vCPUs (AMD EPYC).", "one route's r²SCAN+rVV10 relaxations and elastic bands in our DFT code, with starts and steps from PET-MAD (96 atoms): 1,555 s on 8 vCPUs (Intel Xeon).", "r²SCAN+rVV10 single points in our DFT code, with a search for lower electronic states and Bader charges (96 atoms): 290 s on 8 vCPUs (AMD EPYC).", "the phases, bands and saddle relaxed again in r²SCAN, in our DFT code, with steps from PET-MAD (96 atoms): 474 s on 8 vCPUs (AMD EPYC).", "r²SCAN single points in our DFT code, with a search for lower electronic states (96 atoms): 135 s on 8 vCPUs (Intel Xeon).", "the phases, bands and saddle relaxed again in PBEsol, in our DFT code, with steps from PET-MAD (96 atoms): 473 s on 8 vCPUs (Intel Xeon).", "PBEsol single points in our DFT code, with a search for lower electronic states (96 atoms): 105 s on 8 vCPUs (Intel Xeon).", "the phases, bands and saddle relaxed again in LDA, in our DFT code, with steps from PET-MAD (96 atoms): 410 s on 8 vCPUs (Intel Xeon).", "LDA single points in our DFT code, with a search for lower electronic states (96 atoms): 50 s on 8 vCPUs (AMD EPYC).", "HSE06 single points in our DFT code, with a search for lower electronic states (96 atoms): 638 s on 16 vCPUs (Intel Xeon)."]}